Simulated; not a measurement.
{"formula": "CdPtGeO5", "space_group": "C2/c", "property": "point defect", "of": {"defect": "interstitial H"}, "method": {"name": "r²SCAN supercell at one k-point, searched from several starting structures in PBEsol, corrected for its size, and set against HSE06's band edges", "program": "VASP 6.6.1, with our DFT code for the band edges and the permittivity, and pydefect 0.10.1 for the correction"}, "notes": ["Charges from +1 to −1 were calculated, in a supercell of 80 atoms whose images lie 10.1 Å apart. There, at one mean-value k-point, away from Γ, VASP relaxed twelve defect structures with PBEsol, and then, with r²SCAN, the best at each charge that the defect held. A relaxation stops, often at its first step in the second functional, once it is predicted to gain under 4 meV more in the first or 8 meV in the second, and that gain is counted. One that runs out of steps may have up to 50 meV left. The size correction (after Kumagai and Oba) uses a static permittivity of 9.5 to 16.1 by axis.", "The remaining notes are on the crystal's structure and ground state.", "The gap of an oxide of Zn, Cd, In or tetravalent Sn in r²SCAN is often half the real one."], "caution": "Some of these results are doubtful; see the notes after them.", "values": {"host_band_gap_eV": 2.36, "stable_charges": [1, 0, -1], "transition_levels": [{"charges": "+1/0", "above_valence_band_eV": 1.68, "below_conduction_band_eV": 0.68, "kind": "electron localised at the defect"}, {"charges": "0/-1", "above_valence_band_eV": 1.69, "below_conduction_band_eV": 0.68}], "formation_energy_with_fermi_level_at_valence_band_top_eV": {"+1": -0.07, "0": 1.61, "-1": 3.29}, "formation_energy_with_fermi_level_in_mid_gap_eV": 1.11, "growth_for_these_energies": {"chemical_potentials_from_elements_at_0_K_eV": {"H": -1.38}, "in_equilibrium_with": ["the phases into which the crystal would decompose, in its place", "solid GeO₂ from the Materials Project", "solid Cd₂Ge₃O₈ from Alexandria", "solid Cd₂Pt₃O₈ (structure by analogy)", "solid H₂O from the Materials Project", "solid CdPt₃O₆ from the Materials Project"]}, "unpaired_electrons": {"+1": 0, "0": 1, "-1": 0}, "capture_of_a_carrier": {"charge_before": 0, "captures": "hole", "zero_phonon_line_eV": 1.68, "relaxation_energy_eV": 0.75, "mean_phonon_energy_meV": 60, "huang_rhys_factor": null, "classical_barrier_to_nonradiative_capture_eV": 0.29, "emission_peak_if_radiative_eV": 0.93, "emission_width_at_300_K_eV": 0.55}}, "structure": {"cell": {"a": 6.69, "b": 8.858, "c": 7.206, "beta": 114.86}, "sites": [["Cd", "4e", 0, 0.3355, 0.25], ["Pt", "4a", 0, 0, 0], ["Ge", "4e", 0, 0.6848, 0.25], ["O", "4e", 0, 0.0933, 0.25], ["O", "8f", 0.1149, 0.2054, 0.6159], ["O", "8f", 0.1835, 0.4458, 0.9252]], "relaxed_in": "r²SCAN", "starting_structure": "a calculated one from the Alexandria database"}, "ground_state": {"method": "r²SCAN", "program": "our DFT code", "energy_above_hull_meV_per_atom": 38, "magnetic_order": "none"}, "notes_on_the_results": {"notes": ["Aligned by the mean electrostatic potential, HSE06's valence-band top lies 0.92 eV below r²SCAN's, and its conduction-band bottom 0.48 eV above r²SCAN's, whose gap is 0.97 eV with the supercell's settings. These values leave out spin–orbit coupling, which widens the ground state's gap by 0.07 eV. Unless it is said below, a deep level stays put while those edges move, so its depth changes by that edge's shift.", "At the level (+1/0) the electron is localised on a single Pt (one with 6 O neighbours). Its energy is taken from the orbital that it fills, in the distorted cell with that orbital empty, since r²SCAN would spread it out, and moves with the conduction-band bottom from r²SCAN to HSE06.", "At a charge of +1, it has 1 O at 1.00 Å. At a charge of −1, it has 1 O at 1.07 Å, and 3 O atoms have moved 0.6 to 0.8 Å off their sites. At a charge of 0 the defect has the localised electron. 53% of its orbital is on one Pt, with 24% in all on two O nearby. The Pt's 6 bonds to O, of 1.93 to 2.04 Å, lengthen by between 0.00 and 0.19 Å.", "By these energies the crystal can't form from O₂ at 1000 K and 1 bar (−1.10 eV for O), so, of the growths that its competing phases allow, the one that needs the least of that gas is taken, whether or not it is the best. These energies put the crystal 38 meV per atom above its competing phases of other formulas, so it is taken as level with them, which narrows the chemical potentials' range or fixes them. From H₂ gas at 1000 K and 1 bar, whatever else that would form, H⁺ costs −0.74 eV with the Fermi level at the valence-band top.", "At a charge of 0 the defect can capture a hole from the valence-band top, which frees 1.68 eV. The atoms then move, by 4.0 amu^½ Å in mass-weighted distance, and give 0.75 eV to phonons, so the emission peaks at 0.93 eV. Of that relaxation, 0.15 eV is the correction for the cell's size, mostly for the ions' polarisation beyond it. The motion and its forces are only those within the cell. By the forces that set off that motion, the phonons' mean energy is 60 meV, and so the Huang–Rhys factor is 12. That makes the band 0.50 eV wide at half its height in the cold, and 0.55 eV at 300 K. The two states' parabolas cross 0.29 eV up, which is the classical barrier to capture without light. Any error in HSE06's gap passes into these energies. Stiff modes rule the phonons' mean energy, and far softer ones the atoms' motion, so that Huang–Rhys factor can't be trusted. In our tests in GaN, this method's emission peaks were 0.15 to 0.9 eV too low.", "H is bonded at −1 as it is at +1, so it isn't a hydride there, and the two electrons are on the host. By this method an electron also traps itself in the perfect crystal, by 0.24 eV, so no more than the rest of its depth binds it to the defect.", "Steam and hydrogen's other gaseous compounds are counted only as solids at 0 K, so in a crystal that hydrogen reduces easily the true formation energy is higher. With the Fermi level less than 0.07 eV above the valence-band top its energy is below zero, so it would form until it had pushed the Fermi level back.", "The charge 0 is stable by only 0.01 eV, which is within this method's error, so it may not be stable at all. Only its likeliest places were calculated, so a lower one may have been missed. Only the nearest neighbours are listed, so longer bonds may be left out."], "on_the_method": {"known_error": "This sort of defect wasn't checked systematically, but donors' levels deeper than 0.1 eV were 0.4 eV from measured ones on average, and anion vacancies' 0.6 eV; formation energies were 0.5 eV off for Schottky and Frenkel pairs, nearly all in halides, and a like calculation of neutral oxygen vacancies was 0.8 eV off."}}, "run_times": {"this_property": ["Our DFT code, r²SCAN single point (16 atoms, 48 k-points): 11 s on 4 vCPUs (Intel Xeon).", "Our DFT code, HSE06 single point with band energies (16 atoms, 84 k-points, bands at 4 k-points): 83 s on 16 vCPUs (AMD EPYC).", "Our DFT code, r²SCAN single point with band energies (16 atoms, 120 k-points, bands at 4 k-points): 18 s on 4 vCPUs (Intel Xeon).", "Our DFT code, r²SCAN DFPT Γ-point phonons, permittivity and Born charges with their ground state (16 atoms, 144 k-points, further k-points of its own for the field's response): 2.0 min on 16 vCPUs (AMD EPYC).", "pydefect, finite-size charge corrections, 19 runs: 2 to 3 s each on 4 vCPUs, summing to 40 s.", "Its runs, timed or not, include those on the perfect crystal, and any on an element, but not those behind its hull of competing phases."]}}